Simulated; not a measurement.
{"formula": "Tl2PbPuS4", "space_group": "P2/m", "property": "band gap", "method": {"name": "HSE06, without phonons or spin–orbit coupling", "program": "dft", "known_error": "We have no test on such magnets, and in our tests on four magnetic dioxides of actinides HSE06 missed the measured gap by 0.3 eV on average."}, "notes": ["Whether the gap is direct is judged in the zone of the magnetic cell, which is twice as large as the crystal's primitive cell and folds its bands.", "Spin–orbit coupling, which is left out, splits a partly filled f shell, and may change this gap markedly.", "The remaining notes are on the crystal's structure and ground state.", "A partly filled 5f shell has several states in r²SCAN, and a calculation can end in one that is up to 0.1 eV per atom above the lowest, with another gap and another ranking of the magnetic orders.", "r²SCAN puts the filled 5f levels of plutonium too high and the empty ones too low, so the real gap may be much wider than r²SCAN's.", "r²SCAN+rVV10 can choose the wrong magnetic order, or give one to a crystal that really has none."], "caution": "The crystal's structure or ground state is in some doubt; see the notes after the results.", "values": {"band_gap_eV": 0.53, "gap_type": "indirect, but nearly direct", "least_direct_gap_eV": 0.55, "band_gap_with_spin_orbit_eV": null}, "structure": {"cell": {"a": 7.191, "b": 4.124, "c": 7.658, "beta": 107.93}, "sites": [["Tl", "1a", 0, 0, 0], ["Tl", "1e", 0.5, 0.5, 0], ["Pb", "1f", 0, 0.5, 0.5], ["Pu", "1g", 0.5, 0, 0.5], ["S", "2m", 0.2651, 0, 0.7094], ["S", "2n", 0.2849, 0.5, 0.2969]], "relaxed_in": "r²SCAN+rVV10", "starting_structure": "a calculated one from the Alexandria database"}, "ground_state": {"method": "r²SCAN+rVV10", "program": "dft", "energy_above_hull_meV_per_atom": 18, "band_gap_eV": 0.13, "band_gap_with_spin_orbit_eV": 0.12, "magnetic_order": "antiferromagnetic"}, "notes_on_the_results": {"notes": ["HSE06 with spin–orbit coupling isn't set up here for magnets. The change that the coupling makes in r²SCAN+rVV10 would leave a gap of 0.52 eV, but what it does to this partly filled shell there needn't hold in HSE06.", "The remaining notes are on the crystal's structure and ground state.", "The ground state's moments on plutonium are the spins alone, without the orbital moments that spin–orbit coupling brings. The real moments on plutonium, and their order, may be quite different, or they may vanish."]}, "run_times": {"this_property": ["HSE06 single point with band energies, 3 runs (16 atoms, 24 k-points, bands at 5 k-points, spin-polarised): 13 to 20 min each on 16 vCPUs, summing to 51 min.", "PBEsol+U single point, 3 runs (16 atoms, 6 k-points, spin-polarised): 25 to 64 s each on 4 vCPUs (Intel Xeon), summing to 2.1 min.", "PBEsol+U search for the lowest filling of the orbitals (16 atoms, 6 k-points, spin-polarised, light settings): 1.7 min on 4 vCPUs (Intel Xeon).", "Together these used 14 vCPU-hours."]}}